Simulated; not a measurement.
{"formula": "LiMo3O4(PO4)3", "space_group": "P-1", "property": "a calculation that gave no result", "of": {"calculation": "magnetocrystalline anisotropy", "settings": {"functional": "r2SCAN", "self-consistent": false}}, "method": {"name": "magnetocrystalline anisotropy, for the crystal as relaxed in r²SCAN+U (U = 2.7 eV on Mo)", "program": "dft"}, "notes": ["The remaining notes are on the crystal's structure and ground state.", "The gap in r²SCAN+U may be too narrow, but a U on Mo or W can also open a gap in a crystal that is really a metal.", "r²SCAN+U can choose the wrong magnetic order, or give one to a crystal that really has none.", "A U can give moments to a compound with one d electron that really has none, as it does the metal SrVO₃, and VO₂, whose ions really pair."], "structure": {"cell": {"a": 6.382, "b": 7.738, "c": 12.541, "alpha": 79.67, "beta": 77.46, "gamma": 81.34}, "sites": [["Li", "2i", 0.0844, 0.3423, 0.3224], ["Mo", "2i", 0.0923, 0.2597, 0.8376], ["Mo", "2i", 0.2949, 0.7899, 0.4702], ["Mo", "2i", 0.4627, 0.8068, 0.8463], ["P", "2i", 0.0587, 0.1539, 0.1112], ["P", "2i", 0.1901, 0.161, 0.5704], ["P", "2i", 0.446, 0.5131, 0.6871], ["O", "2i", 0.0264, 0.2453, 0.4956], ["O", "2i", 0.0682, 0.9558, 0.1107], ["O", "2i", 0.0968, 0.5671, 0.1721], ["O", "2i", 0.1133, 0.2145, 0.6845], ["O", "2i", 0.1245, 0.2512, 0.9945], ["O", "2i", 0.1661, 0.7676, 0.8328], ["O", "2i", 0.2141, 0.9593, 0.5851], ["O", "2i", 0.2168, 0.1881, 0.1816], ["O", "2i", 0.2676, 0.6005, 0.6245], ["O", "2i", 0.3034, 0.9574, 0.3656], ["O", "2i", 0.3525, 0.3893, 0.7909], ["O", "2i", 0.3628, 0.5845, 0.3843], ["O", "2i", 0.3748, 0.0293, 0.8437], ["O", "2i", 0.4003, 0.2356, 0.512], ["O", "2i", 0.4357, 0.7163, 0.9788], ["O", "2i", 0.449, 0.3457, 0.2727]], "relaxed_in": "r²SCAN+U (U = 2.7 eV on Mo)", "starting_structure": "a measured one from the Crystallography Open Database"}, "ground_state": {"method": "r²SCAN+U", "program": "dft", "energy_above_hull_meV_per_atom": 15, "magnetic_order": "ferrimagnetic"}, "notes_on_the_results": {"notes": ["The anisotropy is not settled, since second variation couldn't be solved, and self-consistent runs alone aren't made for an order of so low a symmetry. The finest k-mesh has 32 points, with a smearing of 0.05 eV.", "The remaining notes are on the crystal's structure and ground state.", "Its opposed Mo moments are equal, as in an antiferromagnet, and it counts as ferrimagnetic only because no symmetry relates their sites."]}, "run_times": {"this_calculation": ["r²SCAN single point with force-theorem magnetic anisotropy, stopped by an error (46 atoms, 18 k-points, spin-polarised): 1.8 min on 16 vCPUs (AMD EPYC).", "r²SCAN single point, 2 runs (46 atoms, spin-polarised): 54 s (18 k-points) and 74 s (32 k-points) on 16 vCPUs (AMD EPYC).", "pymatgen, Ewald sums of magnetic dipoles: 2 s on 4 vCPUs (AMD EPYC).", "Together these used 63 vCPU-minutes."]}}